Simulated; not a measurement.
{"formula": "Mg3Ru3Ga2B", "space_group": "P-62m", "property": "electric field gradients and quadrupole couplings", "method": {"name": "r²SCAN", "program": "dft", "known_error": "In our tests on 74 crystals, 83 quadrupole couplings of various elements lay typically 10% from the measured ones, and within 25% four times in five, though small ones can be far off."}, "notes": ["The gradients are for atoms at rest. Vzz is the tensor's principal value of largest size. A coupling is the size of eQVzz/h, for the isotope's tabulated quadrupole moment Q (Stone, IAEA, INDC(NDS)-0833, 2021)."], "caution": "Some of these results are doubtful; see the notes after them.", "values": {"sites": {"Mg": {"Vzz_1e21_V_per_m2": -0.59, "asymmetry": 0.4, "isotope": "25Mg", "quadrupole_coupling_size_MHz": 2.82, "highest_NQR_line_MHz": 0.821}, "Ru": {"Vzz_1e21_V_per_m2": 1.41, "asymmetry": 0.04, "isotope": "101Ru", "quadrupole_coupling_size_MHz": 15.7, "highest_NQR_line_MHz": 4.71}, "Ga": {"Vzz_1e21_V_per_m2": 14.4, "asymmetry": 0.0, "Vzz_axis": "along c", "isotope": "69Ga", "quadrupole_coupling_size_MHz": 59.6, "highest_NQR_line_MHz": 29.8}, "B": {"Vzz_1e21_V_per_m2": -0.07, "asymmetry": 0.0, "isotope": "11B", "quadrupole_coupling_size_MHz": 0.071, "highest_NQR_line_MHz": 0.036}}}, "structure": {"cell": {"a": 6.806, "c": 3.11}, "sites": [["Mg", "3f", 0.3712, 0, 0], ["Ru", "3g", 0.7513, 0, 0.5], ["Ga", "2d", "1/3", "2/3", 0.5], ["B", "1a", 0, 0, 0]], "relaxed_in": "r²SCAN", "starting_structure": "a calculated one from the Alexandria database"}, "ground_state": {"method": "r²SCAN", "program": "dft", "energy_above_hull_meV_per_atom": 54, "magnetic_order": "none"}, "notes_on_the_results": {"notes": ["By Löwdin's projections, Ga's p orbital along the axis of Vzz holds 0.75 electrons, and the two across it 1.02 each on average. These counts move charge from anions to cations, so they compare only between sites with like neighbours, and to about 0.03 electron. In our tests such counts followed large changes of a gradient, but not always those of about 10%.", "At Mg, Ru and B, a coarser mesh of k-points may change the gradient by up to a quarter, or by 0.04 × 10²¹ V/m² where it is small."]}, "run_times": {"this_property": ["r²SCAN single point with electric field gradients (9 atoms, 3,744 k-points): 25 s on 16 vCPUs (AMD EPYC).", "r²SCAN single point with electric field gradients (9 atoms, 2,000 k-points): 52 s on 4 vCPUs (AMD EPYC).", "r²SCAN single point (9 atoms, 1,024 k-points): 32 s on 4 vCPUs (AMD EPYC).", "Together these used 12 vCPU-minutes."]}}